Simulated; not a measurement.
{"formula": "ScZrIn", "space_group": "P6_3/mmc", "property": "plasma frequency and Fermi velocity", "method": {"name": "r²SCAN", "program": "The DFT code and BoltzTraP2 26.3.1", "known_error": "In our tests on 28 metals, its plasma frequencies missed the measured ones by 13% in the median and were mostly too high, most of all in the magnets Fe and FeSn, at 1.7 and 2.6 times the measured."}, "notes": ["BoltzTraP2 interpolated the bands from 350 irreducible k-points. The sums over the Fermi surface are at 300 K, without spin–orbit coupling, averaged over magnetic domains. The plasma frequency is Drude's, unscreened. All electrons are taken to have one mean free path λ, which isn't calculated. Correlations that make electrons heavier are left out.", "These are the figures of the magnetic order that is given, and can change much with that order.", "The remaining notes are on the crystal's structure and ground state.", "r²SCAN can give a metal moments that are too large, or that the real one lacks, and can choose the wrong order."], "caution": "The crystal's structure or ground state is in some doubt; see the notes after the results.", "structure": {"cell": {"a": 5.029, "c": 6.224}, "sites": [["Sc", "2c", "1/3", "2/3", 0.25], ["Zr", "2a", 0, 0, 0], ["In", "2d", "1/3", "2/3", 0.75]], "relaxed_in": "r²SCAN", "starting_structure": "a calculated one from the Alexandria database"}, "values": {"plasma_frequency_eV": 1.5, "rms_fermi_velocity_1e5_m_per_s": 2.25, "resistivity_times_mean_free_path_1e-16_ohm_m2": 52.0, "lowest_plasma_frequency_eV": 1.43, "highest_plasma_frequency_eV": 1.62, "resistivity_times_mean_free_path_along_best_axis_1e-16_ohm_m2": 47.3, "resistivity_times_mean_free_path_along_worst_axis_1e-16_ohm_m2": 54.7}, "ground_state": {"method": "r²SCAN", "program": "dft", "energy_above_hull_meV_per_atom": 1, "magnetic_order": "antiferromagnetic"}, "notes_on_the_results": {"notes": ["The plasma frequency is 1.43 eV in the ab plane and 1.62 along c, with a root mean square of 1.50. On their own k-mesh, these sums have 0.39 states per eV and atom at the Fermi level.", "The resistivity times λ is 54.7 × 10⁻¹⁶ Ω m² in the ab plane and 47.3 along c, with a harmonic mean of 52.0.", "The remaining notes are on the crystal's structure and ground state.", "A non-collinear magnetic order, of which none was calculated, is likely to be lower.", "In its magnetic order, a distortion strains the crystal by up to 0.8%, which is averaged out in the structure that is given."]}, "run_times": {"this_property": ["r²SCAN single point with band energies, 5 runs (12 atoms, 400 k-points, spin-polarised): from 27 s (bands at 60 k-points) to 55 s (bands at 320 k-points) on 16 vCPUs (AMD EPYC), summing to 3.3 min.", "BoltzTraP2, band interpolation and Boltzmann transport, 3 runs (12 atoms, 16 bands): from 5 s (60 irreducible k-points) to 6 s (350 irreducible k-points) on 4 vCPUs (AMD EPYC), summing to 16 s.", "Together these used 53 vCPU-minutes."]}}